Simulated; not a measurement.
{"fragment": "RuOCp", "formula": "RuC5H5O", "abbreviations": {"Cp": "cyclopentadienyl, C5H5"}, "face": "Ru(10-11)", "about": "Part of a network of reactions for the thermal atomic layer deposition of Ru on itself. The slab was cut from the crystal at rev-vdW-DF2's lattice (a = 2.711, c = 4.276 Å), and is 6.5 Å thick, with its lowest 50% of atoms held. In rev-vdW-DF2 its surface energy is 10% above that of the lowest face that was tried, (0001). In rev-vdW-DF2's tests of this slab with Cl, CO and an adatom, a finer k-mesh than the energies' moved an energy of adsorption by up to 0.02 eV (1.0%), a wider cell (where the site was the same) by 0.008 eV (0.4%), and more held layers by 0.09 eV (4.8%), where the percentages are of those energies' mean size.", "method": "Plane-wave PAW DFT. rev-vdW-DF2 made the structures and vibrations, from starts that learned potentials proposed, and r²SCAN+rVV10, optB88-vdW and RPBE are single points on those structures. optB88-vdW is close kin to rev-vdW-DF2, so their agreement shows little, and RPBE has no dispersion, so it binds large fragments too weakly. A star marks what is adsorbed. Each fragment is alone in its cell on a clean face, where a film that grows is crowded and rough. Energies are electronic, with no zero-point energy unless they say so. The slab is Ru56, with its lowest 28 atoms held, in a cell of 0.93 nm² by 25 Å, with a dipole correction. Its k-mesh is 2×2 shifted for structures and 3×3 for energies, which are extrapolated from a Gaussian smearing of 0.2 eV. Each energy had a search for lower electronic states. rev-vdW-DF2's also tested for a magnet, and the other methods have spin only where it found one. Free molecules and solids were relaxed in rev-vdW-DF2 too, in cells and meshes of their own, and each method has one cutoff for them and the slab. Atoms count as bonded within 1.22 times the sum of their covalent radii plus 0.1 Å, and hollows of different stacking aren't told apart. Wavenumbers are with the slab held still, so by the reduced mass the stretch of a bond to one of its atoms is too low, by up to about half where that atom is much the lighter.", "search": "The learned potential PET-MAD relaxed 112 starts, which were made by docking it at random sites. It then tried 96 changes to the lowest. Another learned potential relaxed 144 more starts. DFT relaxed 6 of the proposed structures. Its state came from none of those searches' starts, but from a second search or a saddle's descent.", "known_errors": ["Against 9 binding energies of H, O and small molecules on Ru, Rh and Ir, derived from measurements, the mean absolute error was 0.33 eV (29% of the mean size) in rev-vdW-DF2, 0.49 (43%) in r²SCAN+rVV10, 0.33 (29%) in optB88-vdW and 0.29 (25%) in RPBE. In rev-vdW-DF2, all of them were too strong. RPBE's error is mostly that of NH₃ and two alkanes, which it binds too weakly or not at all. In rev-vdW-DF2, 7 differences between them of over 0.2 eV (0.61 on average) were 25% off, and 100% had the right sign. So rev-vdW-DF2 missed our pass mark (0.2 eV and 25%, with differences under 50% off and 85% right in sign). Trends between faces are barely tested. No measured case had a halogen, a precursor or a large ligand, or was on Mo or a compound.", "In all 26 whole reactions that were checked against tabulated enthalpies (of metal halides, carbonyls and RuO₄), all four methods put the way from the gaseous precursor to the film too far uphill, by a mean 1.6 to 1.9 eV a molecule (47% to 57% of the mean size). Their spread doesn't show this error, and how it's shared among the steps is unknown.", "A random 75 early fragments were searched again, about three times as hard and from another seed. In rev-vdW-DF2 that found a state over 0.1 eV lower (3% of a mean formation energy) in 6 of them, by at most 0.8 eV. The larger ones among them had had about 50 to 65 starts on PET-MAD, where later ones have 112."], "first_starts_that_became_something_else_on_PET-MAD": {"Ru(Cp)* + O*": 1, "RuO(cyclo[CCHCHCHCH])* + H*": 1, "Ru(cyclo[CHCHCHCHCHO])*": 1}, "formation_energy_eV": {"reaction": "Ru(solid) + 5 CH4(g) + H2O(g) → RuO(Cp)* + 8.5 H2(g)", "rev-vdW-DF2": 3.99, "r²SCAN+rVV10": 4.4, "optB88-vdW": 4.02, "RPBE": 6.32, "range": "2.33 eV, 50% of their mean size (0.41 eV without RPBE)", "signs": "agree"}, "in_rev-vdW-DF2": {"bonded": "Ru to 3 Ru; C to 1 Ru (×3); C to 2 Ru; O to 2 Ru", "bonds_to_the_slab_Å": {"Ru1–Ru(s)": [2.33, 2.5, 2.81], "C4–Ru(s)": [2.25], "C6–Ru(s)": [2.19, 2.43], "C8–Ru(s)": [2.19], "C10–Ru(s)": [2.19], "O12–Ru(s)": [2.04, 2.04]}, "own_bonds_Å": {"Ru1–C2": 2.13, "C2–C4": 1.46, "C4–C6": 1.47, "C6–C8": 1.49, "C2–C10": 1.49, "C8–C10": 1.46, "Ru1–O12": 1.98}, "bader_charge_e": -1.03, "bader_charges_e": {"Ru1": 0.45, "C2": -0.14, "C4": -0.15, "C6": -0.19, "C8": -0.18, "C10": -0.12, "O12": -0.93}, "work_function_eV": {"clean": 5.2, "with_it": 4.22}, "d_band_centre_of_the_bonded_atoms_when_clean_eV": -1.38, "largest_move_of_a_slab_atom_Å": 0.13, "wavenumbers_cm-1": "81 102 137 187 205 217 308 323 346 367 381 459 528 546 716 732 739 756 779 868 895 906 909 939 996 1009 1176 1208 1220 1266 1301 2766 2906 2928 3087 3091", "poses_and_their_eV_above_it_on_the_structures_mesh": [["Ru to 3 Ru; C to 1 Ru (×3); C to 2 Ru; O to 2 Ru", 0.0], ["Ru to 4 Ru; O to 2 Ru", 0.14], ["Ru to 4 Ru; O to 3 Ru", 0.15], ["Ru to 4 Ru; O to 3 Ru", 0.33]], "structure_Å": "Ru1 0.00 0.00 1.63; C2 1.57 0.97 2.70; H3 1.05 0.98 3.68; C4 2.46 -0.14 2.34; H5 2.45 -1.10 2.86; C6 3.67 0.41 1.72; H7 4.64 -0.11 1.92; C8 3.59 1.89 1.79; H9 4.47 2.49 2.08; C10 2.25 2.23 2.27; H11 2.03 3.17 2.78; O12 -1.96 -0.17 1.44; Ru(s) 0.13 -1.64 -0.25; Ru(s) 0.14 1.28 -0.32; Ru(s) 2.34 -0.23 0.09; Ru(s) 4.96 -0.19 -0.26; Ru(s) 2.35 2.57 0.11; Ru(s) -2.52 1.25 0.10; Ru(s) -2.52 -1.59 0.09"}, "notes_on_the_results": {"doubts": ["It has a ring that lies on the slab, and holds its Ru by only one carbon, so it's well on the way to splitting."]}, "run_times": ["a search for a fragment's poses with the learned potential PET-MAD (68 atoms): 448 s on 16 vCPUs (AMD EPYC).", "relaxations with a learned potential, and not DFT (68 atoms): 21 s on one shared H100.", "rev-vdW-DF2 relaxation of a slab, 7 runs (56 to 68 atoms): 27 to 632 s each on 16 vCPUs (AMD EPYC, Intel Xeon, Intel Xeon 6975P-C).", "rev-vdW-DF2 single point on a slab, with a search for lower electronic states, 3 runs (56 to 68 atoms): 19 to 461 s each on 16 vCPUs (AMD EPYC, Intel Xeon 6975P-C).", "r²SCAN+rVV10 single point on a slab, with a search for lower electronic states, 2 runs (56 to 68 atoms): 107 to 248 s each on 16 vCPUs (AMD EPYC, Intel Xeon 6975P-C).", "optB88-vdW single point on a slab, with a search for lower electronic states, 2 runs (56 to 68 atoms): 68 to 80 s each on 16 vCPUs (Intel Xeon, Intel Xeon 6975P-C).", "RPBE single point on a slab, with a search for lower electronic states, 2 runs (56 to 68 atoms): 29 to 74 s each on 16 vCPUs (AMD EPYC, AMD EPYC 9755).", "rev-vdW-DF2 force constants of an adsorbate by finite differences in the DFT code, 2 runs (68 atoms): 922 to 977 s each on 16 vCPUs (AMD EPYC 9755)."]}